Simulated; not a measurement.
{"series": "XPS lines: interstitial H beside site 64 in a stack of SiO₂ on Si(001) (model 3), and in stacks of the same bonding, by the channel's share of Ge", "what_changes": "the channel's share of Ge. The atom with the hole differs too, as each member says", "about": "These values are gathered from the members' own records, and the series may have further members that aren't given here. A pair of members is compared in the methods that have both. The methods disagree on it if two put it in opposite orders, each by more than any stated margin, and it's otherwise too close to tell if one is within that margin. Signs are counted likewise. A percentage is null where the mean size is within the margin. Agreement between methods doesn't show that they're right.", "quantities": [{"quantity": "the change that the defect makes in an atom's Si 2p binding energy, in eV, with the defect in charge +1", "methods_and_checks": [{"for": ["0%: interstitial H, 8.3 Å into the Si from interface 1: Si55, bonded to the added H, with bonds to three Si and one H", "0%: interstitial H, 8.3 Å into the Si from interface 1: Si64, bonded to the added H, with bonds to three Si and one H"], "about": "XPS binding energies by ΔSCF in VASP 6.6.1, with plane waves to 420 eV and PAW potentials, in the screened hybrid HSE06, the meta-GGA r²SCAN and the GGA PBEsol, each self-consistent. A binding energy is the total energy with one core electron taken from one atom, less the ground state's, with the atoms held. The valence electrons relax about the hole. The hole is spherical and has no spin, and the other core electrons are frozen, so there are no multiplets, spin–orbit splittings, satellites or widths. The structures were relaxed beforehand in our DFT code's HSE06. The runs have the one k-point (¼, ¼, ¼). The electron leaves the cell, and the hole's periodic images are removed by this study's own solution of Komsa and Pasquarello's model, with the layers' calculated optical permittivities. That leaves a lone hole at its nearest interface, with the thick layer on each side going on for ever, and with any layer of under 8.5 Å between them as it is. No layer has free carriers. The defect has the lowest form that a search found near its site, from starts that were built by rule or proposed by learned potentials. It's named as it was built, and its bonds show what it became. Only a few of the added and near atoms have a hole. Most near ones were picked for a bond to an added atom or for the largest change of their potential in our DFT code, so they aren't typical. Each charge has the spin that a search for lower electronic states found in our DFT code, and keeps it with the hole. Of the charges that stayed at the defect, those given are up to three that HSE06 has lowest as the Fermi level crosses the gap of Si, with the one at its top, and the neutral one of a bare O vacancy. None under −4 was tried, and those over +4 only for some impurities and added protons. The defect's own images are removed by that model too, with static permittivities, and its cell is lined up with the clean stack at the far atoms. Each binding energy is calculated as a difference from the same line in a gas, and put on an absolute scale by the measured Si 2p at 107.3 eV in SiH₄ (as given in Ozaki, arXiv:1607.05544, 2016). A shift uses no measured value. The valence edge of Si is its bulk's, at the layer's middle in the clean stack, in each functional's own bands, and a crystal's includes spin–orbit coupling. Its distance from this cell's last filled level is our DFT code's, with r²SCAN's for PBEsol. A measurement from the Fermi level is higher by that level's height over the edge. Against measurements, this study's HSE06 values (r²SCAN's at metals) were off on average by 0.32 eV (28.4%) in 55 shifts of atoms at interfaces or defects (with the right sign in 50 of the 51 of 0.3 eV or more), 0.33 eV (12.1%) in 16 shifts between layers (with the right sign in 16 of the 16 of 0.3 eV or more) and 0.42 eV (42% of a typical shift of 1 eV) in 38 lines counted from another element's or from a metal's Fermi level. Our marks are 25% with nine right signs in ten for each of the first two groups, and 0.5 eV for the third. By those, the first misses. Without GeO₂'s values, whose miss led us to change Ge's PAW file, the first group was 0.29 eV (26.6%) off, and the first misses. 49 more measured values have no calculated one. A measured peak's assignment to a bonding is itself often inferred, and some were measured on another shell, as Ga's and Ge's 3d. Of the shifts in the first two groups, Si's 36 were 0.20 eV (10.8%) off. As a test of the frozen core, HSE06's shifts between gas molecules were set against all-electron ΔSCF in PySCF: Si 2p was, on average over 5 shifts, 0.26 eV (12%) too large. Each value is one atom's, in one small model, and atoms of one bonding differ by a few tenths of an eV in a glass. The core is frozen but for the hole."}, {"for": ["25%: interstitial H, 8.1 Å into the Si₀.₇₅Ge₀.₂₅ from interface 1: Si55, bonded to the added H, with bonds to three Si and one H", "25%: interstitial H, 8.1 Å into the Si₀.₇₅Ge₀.₂₅ from interface 1: Si64, 2.9 Å from the defect's centre, with bonds to three Si and one Ge"], "about": "XPS binding energies by ΔSCF in VASP 6.6.1, with plane waves to 420 eV and PAW potentials, in the screened hybrid HSE06, the meta-GGA r²SCAN and the GGA PBEsol, each self-consistent. A binding energy is the total energy with one core electron taken from one atom, less the ground state's, with the atoms held. The valence electrons relax about the hole. The hole is spherical and has no spin, and the other core electrons are frozen, so there are no multiplets, spin–orbit splittings, satellites or widths. The structures were relaxed beforehand in our DFT code's HSE06. The runs have the one k-point (¼, ¼, ¼). The electron leaves the cell, and the hole's periodic images are removed by this study's own solution of Komsa and Pasquarello's model, with the layers' calculated optical permittivities. That leaves a lone hole at its nearest interface, with the thick layer on each side going on for ever, and with any layer of under 8.5 Å between them as it is. No layer has free carriers. The defect has the lowest form that a search found near its site, from starts that were built by rule or proposed by learned potentials. It's named as it was built, and its bonds show what it became. Only a few of the added and near atoms have a hole. Most near ones were picked for a bond to an added atom or for the largest change of their potential in our DFT code, so they aren't typical. Each charge has the spin that a search for lower electronic states found in our DFT code, and keeps it with the hole. Of the charges that stayed at the defect, those given are up to three that HSE06 has lowest as the Fermi level crosses the gap of Si₀.₇₅Ge₀.₂₅, with the one at its top, and the neutral one of a bare O vacancy. None under −4 was tried, and those over +4 only for some impurities and added protons. The defect's own images are removed by that model too, with static permittivities, and its cell is lined up with the clean stack at the far atoms. Each binding energy is calculated as a difference from the same line in a gas, and put on an absolute scale by the measured Si 2p at 107.3 eV in SiH₄ (as given in Ozaki, arXiv:1607.05544, 2016). A shift uses no measured value. The valence edge of Si₀.₇₅Ge₀.₂₅ is its bulk's, at the layer's middle in the clean stack, in each functional's own bands, and a crystal's includes spin–orbit coupling. Its distance from this cell's last filled level is our DFT code's, with r²SCAN's for PBEsol. A measurement from the Fermi level is higher by that level's height over the edge. Against measurements, this study's HSE06 values (r²SCAN's at metals) were off on average by 0.32 eV (28.4%) in 55 shifts of atoms at interfaces or defects (with the right sign in 50 of the 51 of 0.3 eV or more), 0.33 eV (12.1%) in 16 shifts between layers (with the right sign in 16 of the 16 of 0.3 eV or more) and 0.42 eV (42% of a typical shift of 1 eV) in 38 lines counted from another element's or from a metal's Fermi level. Our marks are 25% with nine right signs in ten for each of the first two groups, and 0.5 eV for the third. By those, the first misses. Without GeO₂'s values, whose miss led us to change Ge's PAW file, the first group was 0.29 eV (26.6%) off, and the first misses. 49 more measured values have no calculated one. A measured peak's assignment to a bonding is itself often inferred, and some were measured on another shell, as Ga's and Ge's 3d. Of the shifts in the first two groups, Si's 36 were 0.20 eV (10.8%) off. As a test of the frozen core, HSE06's shifts between gas molecules were set against all-electron ΔSCF in PySCF: Si 2p was, on average over 5 shifts, 0.26 eV (12%) too large. Each value is one atom's, in one small model, and atoms of one bonding differ by a few tenths of an eV in a glass. The core is frozen but for the hole."}, {"for": ["50%: interstitial H, 8.3 Å into the Si₀.₅Ge₀.₅ from interface 1: Si55, bonded to the added H, with bonds to two Si, one Ge and one H"], "about": "XPS binding energies by ΔSCF in VASP 6.6.1, with plane waves to 420 eV and PAW potentials, in the screened hybrid HSE06, the meta-GGA r²SCAN and the GGA PBEsol, each self-consistent. A binding energy is the total energy with one core electron taken from one atom, less the ground state's, with the atoms held. The valence electrons relax about the hole. The hole is spherical and has no spin, and the other core electrons are frozen, so there are no multiplets, spin–orbit splittings, satellites or widths. The structures were relaxed beforehand in our DFT code's HSE06. The runs have the one k-point (¼, ¼, ¼). The electron leaves the cell, and the hole's periodic images are removed by this study's own solution of Komsa and Pasquarello's model, with the layers' calculated optical permittivities. That leaves a lone hole at its nearest interface, with the thick layer on each side going on for ever, and with any layer of under 8.5 Å between them as it is. No layer has free carriers. The defect has the lowest form that a search found near its site, from starts that were built by rule or proposed by learned potentials. It's named as it was built, and its bonds show what it became. Only a few of the added and near atoms have a hole. Most near ones were picked for a bond to an added atom or for the largest change of their potential in our DFT code, so they aren't typical. Each charge has the spin that a search for lower electronic states found in our DFT code, and keeps it with the hole. Of the charges that stayed at the defect, those given are up to three that HSE06 has lowest as the Fermi level crosses the gap of Si₀.₅Ge₀.₅, with the one at its top, and the neutral one of a bare O vacancy. None under −4 was tried, and those over +4 only for some impurities and added protons. The defect's own images are removed by that model too, with static permittivities, and its cell is lined up with the clean stack at the far atoms. Each binding energy is calculated as a difference from the same line in a gas, and put on an absolute scale by the measured Si 2p at 107.3 eV in SiH₄ (as given in Ozaki, arXiv:1607.05544, 2016). A shift uses no measured value. The valence edge of Si₀.₅Ge₀.₅ is its bulk's, at the layer's middle in the clean stack, in each functional's own bands, and a crystal's includes spin–orbit coupling. Its distance from this cell's last filled level is our DFT code's, with r²SCAN's for PBEsol. A measurement from the Fermi level is higher by that level's height over the edge. Against measurements, this study's HSE06 values (r²SCAN's at metals) were off on average by 0.32 eV (28.4%) in 55 shifts of atoms at interfaces or defects (with the right sign in 50 of the 51 of 0.3 eV or more), 0.33 eV (12.1%) in 16 shifts between layers (with the right sign in 16 of the 16 of 0.3 eV or more) and 0.42 eV (42% of a typical shift of 1 eV) in 38 lines counted from another element's or from a metal's Fermi level. Our marks are 25% with nine right signs in ten for each of the first two groups, and 0.5 eV for the third. By those, the first misses. Without GeO₂'s values, whose miss led us to change Ge's PAW file, the first group was 0.29 eV (26.6%) off, and the first misses. 49 more measured values have no calculated one. A measured peak's assignment to a bonding is itself often inferred, and some were measured on another shell, as Ga's and Ge's 3d. Of the shifts in the first two groups, Si's 36 were 0.20 eV (10.8%) off. As a test of the frozen core, HSE06's shifts between gas molecules were set against all-electron ΔSCF in PySCF: Si 2p was, on average over 5 shifts, 0.26 eV (12%) too large. Each value is one atom's, in one small model, and atoms of one bonding differ by a few tenths of an eV in a glass. The core is frozen but for the hole."}], "members": [{"member": "0%: interstitial H, 8.3 Å into the Si from interface 1: Si55, bonded to the added H, with bonds to three Si and one H", "HSE06": 1.12}, {"member": "0%: interstitial H, 8.3 Å into the Si from interface 1: Si64, bonded to the added H, with bonds to three Si and one H", "HSE06": 1.1}, {"member": "25%: interstitial H, 8.1 Å into the Si₀.₇₅Ge₀.₂₅ from interface 1: Si55, bonded to the added H, with bonds to three Si and one H", "HSE06": 0.93}, {"member": "25%: interstitial H, 8.1 Å into the Si₀.₇₅Ge₀.₂₅ from interface 1: Si64, 2.9 Å from the defect's centre, with bonds to three Si and one Ge", "HSE06": 0.35, "r²SCAN": 0.33, "PBEsol": 0.29}, {"member": "50%: interstitial H, 8.3 Å into the Si₀.₅Ge₀.₅ from interface 1: Si55, bonded to the added H, with bonds to two Si, one Ge and one H", "HSE06": 0.87}]}, {"quantity": "the change that the defect makes in an atom's Si 2p binding energy, in eV, with the defect in charge −1", "methods_and_checks": [{"for": ["0%: interstitial H, 8.9 Å into the Si from interface 2: Si55, 2.6 Å from the defect's centre, with bonds to four Si", "0%: interstitial H, 8.9 Å into the Si from interface 2: Si64, bonded to the added H, with bonds to four Si and one H"], "about": "XPS binding energies by ΔSCF in VASP 6.6.1, with plane waves to 420 eV and PAW potentials, in the screened hybrid HSE06, the meta-GGA r²SCAN and the GGA PBEsol, each self-consistent. A binding energy is the total energy with one core electron taken from one atom, less the ground state's, with the atoms held. The valence electrons relax about the hole. The hole is spherical and has no spin, and the other core electrons are frozen, so there are no multiplets, spin–orbit splittings, satellites or widths. The structures were relaxed beforehand in our DFT code's HSE06. The runs have the one k-point (¼, ¼, ¼). The electron leaves the cell, and the hole's periodic images are removed by this study's own solution of Komsa and Pasquarello's model, with the layers' calculated optical permittivities. That leaves a lone hole at its nearest interface, with the thick layer on each side going on for ever, and with any layer of under 8.5 Å between them as it is. No layer has free carriers. The defect has the lowest form that a search found near its site, from starts that were built by rule or proposed by learned potentials. It's named as it was built, and its bonds show what it became. Only a few of the added and near atoms have a hole. Most near ones were picked for a bond to an added atom or for the largest change of their potential in our DFT code, so they aren't typical. Each charge has the spin that a search for lower electronic states found in our DFT code, and keeps it with the hole. Of the charges that stayed at the defect, those given are up to three that HSE06 has lowest as the Fermi level crosses the gap of Si, with the one at its top, and the neutral one of a bare O vacancy. None under −4 was tried, and those over +4 only for some impurities and added protons. The defect's own images are removed by that model too, with static permittivities, and its cell is lined up with the clean stack at the far atoms. Each binding energy is calculated as a difference from the same line in a gas, and put on an absolute scale by the measured Si 2p at 107.3 eV in SiH₄ (as given in Ozaki, arXiv:1607.05544, 2016). A shift uses no measured value. The valence edge of Si is its bulk's, at the layer's middle in the clean stack, in each functional's own bands, and a crystal's includes spin–orbit coupling. Its distance from this cell's last filled level is our DFT code's, with r²SCAN's for PBEsol. A measurement from the Fermi level is higher by that level's height over the edge. Against measurements, this study's HSE06 values (r²SCAN's at metals) were off on average by 0.32 eV (28.4%) in 55 shifts of atoms at interfaces or defects (with the right sign in 50 of the 51 of 0.3 eV or more), 0.33 eV (12.1%) in 16 shifts between layers (with the right sign in 16 of the 16 of 0.3 eV or more) and 0.42 eV (42% of a typical shift of 1 eV) in 38 lines counted from another element's or from a metal's Fermi level. Our marks are 25% with nine right signs in ten for each of the first two groups, and 0.5 eV for the third. By those, the first misses. Without GeO₂'s values, whose miss led us to change Ge's PAW file, the first group was 0.29 eV (26.6%) off, and the first misses. 49 more measured values have no calculated one. A measured peak's assignment to a bonding is itself often inferred, and some were measured on another shell, as Ga's and Ge's 3d. Of the shifts in the first two groups, Si's 36 were 0.20 eV (10.8%) off. As a test of the frozen core, HSE06's shifts between gas molecules were set against all-electron ΔSCF in PySCF: Si 2p was, on average over 5 shifts, 0.26 eV (12%) too large. Each value is one atom's, in one small model, and atoms of one bonding differ by a few tenths of an eV in a glass. The core is frozen but for the hole."}, {"for": ["25%: interstitial H, 8.9 Å into the Si₀.₇₅Ge₀.₂₅ from interface 2: Si55, 2.6 Å from the defect's centre, with bonds to three Si and one Ge", "25%: interstitial H, 8.9 Å into the Si₀.₇₅Ge₀.₂₅ from interface 2: Si64, bonded to the added H, with bonds to three Si, one Ge and one H"], "about": "XPS binding energies by ΔSCF in VASP 6.6.1, with plane waves to 420 eV and PAW potentials, in the screened hybrid HSE06, the meta-GGA r²SCAN and the GGA PBEsol, each self-consistent. A binding energy is the total energy with one core electron taken from one atom, less the ground state's, with the atoms held. The valence electrons relax about the hole. The hole is spherical and has no spin, and the other core electrons are frozen, so there are no multiplets, spin–orbit splittings, satellites or widths. The structures were relaxed beforehand in our DFT code's HSE06. The runs have the one k-point (¼, ¼, ¼). The electron leaves the cell, and the hole's periodic images are removed by this study's own solution of Komsa and Pasquarello's model, with the layers' calculated optical permittivities. That leaves a lone hole at its nearest interface, with the thick layer on each side going on for ever, and with any layer of under 8.5 Å between them as it is. No layer has free carriers. The defect has the lowest form that a search found near its site, from starts that were built by rule or proposed by learned potentials. It's named as it was built, and its bonds show what it became. Only a few of the added and near atoms have a hole. Most near ones were picked for a bond to an added atom or for the largest change of their potential in our DFT code, so they aren't typical. Each charge has the spin that a search for lower electronic states found in our DFT code, and keeps it with the hole. Of the charges that stayed at the defect, those given are up to three that HSE06 has lowest as the Fermi level crosses the gap of Si₀.₇₅Ge₀.₂₅, with the one at its top, and the neutral one of a bare O vacancy. None under −4 was tried, and those over +4 only for some impurities and added protons. The defect's own images are removed by that model too, with static permittivities, and its cell is lined up with the clean stack at the far atoms. Each binding energy is calculated as a difference from the same line in a gas, and put on an absolute scale by the measured Si 2p at 107.3 eV in SiH₄ (as given in Ozaki, arXiv:1607.05544, 2016). A shift uses no measured value. The valence edge of Si₀.₇₅Ge₀.₂₅ is its bulk's, at the layer's middle in the clean stack, in each functional's own bands, and a crystal's includes spin–orbit coupling. Its distance from this cell's last filled level is our DFT code's, with r²SCAN's for PBEsol. A measurement from the Fermi level is higher by that level's height over the edge. Against measurements, this study's HSE06 values (r²SCAN's at metals) were off on average by 0.32 eV (28.4%) in 55 shifts of atoms at interfaces or defects (with the right sign in 50 of the 51 of 0.3 eV or more), 0.33 eV (12.1%) in 16 shifts between layers (with the right sign in 16 of the 16 of 0.3 eV or more) and 0.42 eV (42% of a typical shift of 1 eV) in 38 lines counted from another element's or from a metal's Fermi level. Our marks are 25% with nine right signs in ten for each of the first two groups, and 0.5 eV for the third. By those, the first misses. Without GeO₂'s values, whose miss led us to change Ge's PAW file, the first group was 0.29 eV (26.6%) off, and the first misses. 49 more measured values have no calculated one. A measured peak's assignment to a bonding is itself often inferred, and some were measured on another shell, as Ga's and Ge's 3d. Of the shifts in the first two groups, Si's 36 were 0.20 eV (10.8%) off. As a test of the frozen core, HSE06's shifts between gas molecules were set against all-electron ΔSCF in PySCF: Si 2p was, on average over 5 shifts, 0.26 eV (12%) too large. Each value is one atom's, in one small model, and atoms of one bonding differ by a few tenths of an eV in a glass. The core is frozen but for the hole."}, {"for": ["50%: interstitial H, 7.9 Å into the Si₀.₅Ge₀.₅ from interface 1: Si55, bonded to the added H, with bonds to two Ge, two Si and one H"], "about": "XPS binding energies by ΔSCF in VASP 6.6.1, with plane waves to 420 eV and PAW potentials, in the screened hybrid HSE06, the meta-GGA r²SCAN and the GGA PBEsol, each self-consistent. A binding energy is the total energy with one core electron taken from one atom, less the ground state's, with the atoms held. The valence electrons relax about the hole. The hole is spherical and has no spin, and the other core electrons are frozen, so there are no multiplets, spin–orbit splittings, satellites or widths. The structures were relaxed beforehand in our DFT code's HSE06. The runs have the one k-point (¼, ¼, ¼). The electron leaves the cell, and the hole's periodic images are removed by this study's own solution of Komsa and Pasquarello's model, with the layers' calculated optical permittivities. That leaves a lone hole at its nearest interface, with the thick layer on each side going on for ever, and with any layer of under 8.5 Å between them as it is. No layer has free carriers. The defect has the lowest form that a search found near its site, from starts that were built by rule or proposed by learned potentials. It's named as it was built, and its bonds show what it became. Only a few of the added and near atoms have a hole. Most near ones were picked for a bond to an added atom or for the largest change of their potential in our DFT code, so they aren't typical. Each charge has the spin that a search for lower electronic states found in our DFT code, and keeps it with the hole. Of the charges that stayed at the defect, those given are up to three that HSE06 has lowest as the Fermi level crosses the gap of Si₀.₅Ge₀.₅, with the one at its top, and the neutral one of a bare O vacancy. None under −4 was tried, and those over +4 only for some impurities and added protons. The defect's own images are removed by that model too, with static permittivities, and its cell is lined up with the clean stack at the far atoms. Each binding energy is calculated as a difference from the same line in a gas, and put on an absolute scale by the measured Si 2p at 107.3 eV in SiH₄ (as given in Ozaki, arXiv:1607.05544, 2016). A shift uses no measured value. The valence edge of Si₀.₅Ge₀.₅ is its bulk's, at the layer's middle in the clean stack, in each functional's own bands, and a crystal's includes spin–orbit coupling. Its distance from this cell's last filled level is our DFT code's, with r²SCAN's for PBEsol. A measurement from the Fermi level is higher by that level's height over the edge. Against measurements, this study's HSE06 values (r²SCAN's at metals) were off on average by 0.32 eV (28.4%) in 55 shifts of atoms at interfaces or defects (with the right sign in 50 of the 51 of 0.3 eV or more), 0.33 eV (12.1%) in 16 shifts between layers (with the right sign in 16 of the 16 of 0.3 eV or more) and 0.42 eV (42% of a typical shift of 1 eV) in 38 lines counted from another element's or from a metal's Fermi level. Our marks are 25% with nine right signs in ten for each of the first two groups, and 0.5 eV for the third. By those, the first misses. Without GeO₂'s values, whose miss led us to change Ge's PAW file, the first group was 0.29 eV (26.6%) off, and the first misses. 49 more measured values have no calculated one. A measured peak's assignment to a bonding is itself often inferred, and some were measured on another shell, as Ga's and Ge's 3d. Of the shifts in the first two groups, Si's 36 were 0.20 eV (10.8%) off. As a test of the frozen core, HSE06's shifts between gas molecules were set against all-electron ΔSCF in PySCF: Si 2p was, on average over 5 shifts, 0.26 eV (12%) too large. Each value is one atom's, in one small model, and atoms of one bonding differ by a few tenths of an eV in a glass. The core is frozen but for the hole."}], "members": [{"member": "0%: interstitial H, 8.9 Å into the Si from interface 2: Si55, 2.6 Å from the defect's centre, with bonds to four Si", "HSE06": -0.62, "r²SCAN": -0.6, "PBEsol": -0.52}, {"member": "0%: interstitial H, 8.9 Å into the Si from interface 2: Si64, bonded to the added H, with bonds to four Si and one H", "HSE06": -0.45, "r²SCAN": -0.44, "PBEsol": -0.4}, {"member": "25%: interstitial H, 8.9 Å into the Si₀.₇₅Ge₀.₂₅ from interface 2: Si55, 2.6 Å from the defect's centre, with bonds to three Si and one Ge", "HSE06": -0.55, "r²SCAN": -0.53, "PBEsol": -0.46}, {"member": "25%: interstitial H, 8.9 Å into the Si₀.₇₅Ge₀.₂₅ from interface 2: Si64, bonded to the added H, with bonds to three Si, one Ge and one H", "HSE06": -0.44, "r²SCAN": -0.44, "PBEsol": -0.4}, {"member": "50%: interstitial H, 7.9 Å into the Si₀.₅Ge₀.₅ from interface 1: Si55, bonded to the added H, with bonds to two Ge, two Si and one H", "HSE06": -0.46, "r²SCAN": -0.46, "PBEsol": -0.42}], "agreement": {"margin": 0.1, "all methods": {"on_each_member's_sign": {"agree": 5, "disagree": 0}, "on_each_pair's_order": {"agree": 2, "disagree": 0, "too_close_to_tell": 8}}, "r²SCAN against HSE06": {"on_each_member's_sign": {"agree": 5, "disagree": 0}, "on_each_pair's_order": {"agree": 3, "disagree": 0, "too_close_to_tell": 7}, "mean_difference": 0.01, "mean_absolute_difference_as_percent_of_the_mean_size": 2.0, "mean_absolute_difference_in_changes_between_members_as_percent_of_their_mean_size": null}, "PBEsol against HSE06": {"on_each_member's_sign": {"agree": 5, "disagree": 0}, "on_each_pair's_order": {"agree": 2, "disagree": 0, "too_close_to_tell": 8}, "mean_difference": 0.064, "mean_absolute_difference_as_percent_of_the_mean_size": 12.7, "mean_absolute_difference_in_changes_between_members_as_percent_of_their_mean_size": null}}}, {"quantity": "the change that the defect makes in an atom's Ge 2p binding energy, in eV, with the defect in charge +1", "methods_and_checks": [{"for": ["25%: interstitial H, 8.1 Å into the Si₀.₇₅Ge₀.₂₅ from interface 1: Ge61, bonded to the added H, with bonds to two Si, one Ge and one H"], "about": "XPS binding energies by ΔSCF in VASP 6.6.1, with plane waves to 420 eV and PAW potentials, in the screened hybrid HSE06, the meta-GGA r²SCAN and the GGA PBEsol, each self-consistent. A binding energy is the total energy with one core electron taken from one atom, less the ground state's, with the atoms held. The valence electrons relax about the hole. The hole is spherical and has no spin, and the other core electrons are frozen, so there are no multiplets, spin–orbit splittings, satellites or widths. The structures were relaxed beforehand in our DFT code's HSE06. The runs have the one k-point (¼, ¼, ¼). The electron leaves the cell, and the hole's periodic images are removed by this study's own solution of Komsa and Pasquarello's model, with the layers' calculated optical permittivities. That leaves a lone hole at its nearest interface, with the thick layer on each side going on for ever, and with any layer of under 8.5 Å between them as it is. No layer has free carriers. The defect has the lowest form that a search found near its site, from starts that were built by rule or proposed by learned potentials. It's named as it was built, and its bonds show what it became. Only a few of the added and near atoms have a hole. Most near ones were picked for a bond to an added atom or for the largest change of their potential in our DFT code, so they aren't typical. Each charge has the spin that a search for lower electronic states found in our DFT code, and keeps it with the hole. Of the charges that stayed at the defect, those given are up to three that HSE06 has lowest as the Fermi level crosses the gap of Si₀.₇₅Ge₀.₂₅, with the one at its top, and the neutral one of a bare O vacancy. None under −4 was tried, and those over +4 only for some impurities and added protons. The defect's own images are removed by that model too, with static permittivities, and its cell is lined up with the clean stack at the far atoms. Each binding energy is calculated as a difference from the same line in a gas. A shift uses no measured value. The valence edge of Si₀.₇₅Ge₀.₂₅ is its bulk's, at the layer's middle in the clean stack, in each functional's own bands, and a crystal's includes spin–orbit coupling. Its distance from this cell's last filled level is our DFT code's, with r²SCAN's for PBEsol. A measurement from the Fermi level is higher by that level's height over the edge. Against measurements, this study's HSE06 values (r²SCAN's at metals) were off on average by 0.32 eV (28.4%) in 55 shifts of atoms at interfaces or defects (with the right sign in 50 of the 51 of 0.3 eV or more), 0.33 eV (12.1%) in 16 shifts between layers (with the right sign in 16 of the 16 of 0.3 eV or more) and 0.42 eV (42% of a typical shift of 1 eV) in 38 lines counted from another element's or from a metal's Fermi level. Our marks are 25% with nine right signs in ten for each of the first two groups, and 0.5 eV for the third. By those, the first misses. Without GeO₂'s values, whose miss led us to change Ge's PAW file, the first group was 0.29 eV (26.6%) off, and the first misses. 49 more measured values have no calculated one. A measured peak's assignment to a bonding is itself often inferred, and some were measured on another shell, as Ga's and Ge's 3d. Of the shifts in the first two groups, Ge's 5 were 0.70 eV (39%) off, too small. As a test of the frozen core, HSE06's shifts between gas molecules were set against all-electron ΔSCF in PySCF: Ge 2p was, on average over 4 shifts, 0.04 eV (1%) too large. Each value is one atom's, in one small model, and atoms of one bonding differ by a few tenths of an eV in a glass. The core is frozen but for the hole."}, {"for": ["50%: interstitial H, 8.3 Å into the Si₀.₅Ge₀.₅ from interface 1: Ge47, 3.3 Å from the defect's centre, with bonds to two Ge and two Si"], "about": "XPS binding energies by ΔSCF in VASP 6.6.1, with plane waves to 420 eV and PAW potentials, in the screened hybrid HSE06, the meta-GGA r²SCAN and the GGA PBEsol, each self-consistent. A binding energy is the total energy with one core electron taken from one atom, less the ground state's, with the atoms held. The valence electrons relax about the hole. The hole is spherical and has no spin, and the other core electrons are frozen, so there are no multiplets, spin–orbit splittings, satellites or widths. The structures were relaxed beforehand in our DFT code's HSE06. The runs have the one k-point (¼, ¼, ¼). The electron leaves the cell, and the hole's periodic images are removed by this study's own solution of Komsa and Pasquarello's model, with the layers' calculated optical permittivities. That leaves a lone hole at its nearest interface, with the thick layer on each side going on for ever, and with any layer of under 8.5 Å between them as it is. No layer has free carriers. The defect has the lowest form that a search found near its site, from starts that were built by rule or proposed by learned potentials. It's named as it was built, and its bonds show what it became. Only a few of the added and near atoms have a hole. Most near ones were picked for a bond to an added atom or for the largest change of their potential in our DFT code, so they aren't typical. Each charge has the spin that a search for lower electronic states found in our DFT code, and keeps it with the hole. Of the charges that stayed at the defect, those given are up to three that HSE06 has lowest as the Fermi level crosses the gap of Si₀.₅Ge₀.₅, with the one at its top, and the neutral one of a bare O vacancy. None under −4 was tried, and those over +4 only for some impurities and added protons. The defect's own images are removed by that model too, with static permittivities, and its cell is lined up with the clean stack at the far atoms. Each binding energy is calculated as a difference from the same line in a gas. A shift uses no measured value. The valence edge of Si₀.₅Ge₀.₅ is its bulk's, at the layer's middle in the clean stack, in each functional's own bands, and a crystal's includes spin–orbit coupling. Its distance from this cell's last filled level is our DFT code's, with r²SCAN's for PBEsol. A measurement from the Fermi level is higher by that level's height over the edge. Against measurements, this study's HSE06 values (r²SCAN's at metals) were off on average by 0.32 eV (28.4%) in 55 shifts of atoms at interfaces or defects (with the right sign in 50 of the 51 of 0.3 eV or more), 0.33 eV (12.1%) in 16 shifts between layers (with the right sign in 16 of the 16 of 0.3 eV or more) and 0.42 eV (42% of a typical shift of 1 eV) in 38 lines counted from another element's or from a metal's Fermi level. Our marks are 25% with nine right signs in ten for each of the first two groups, and 0.5 eV for the third. By those, the first misses. Without GeO₂'s values, whose miss led us to change Ge's PAW file, the first group was 0.29 eV (26.6%) off, and the first misses. 49 more measured values have no calculated one. A measured peak's assignment to a bonding is itself often inferred, and some were measured on another shell, as Ga's and Ge's 3d. Of the shifts in the first two groups, Ge's 5 were 0.70 eV (39%) off, too small. As a test of the frozen core, HSE06's shifts between gas molecules were set against all-electron ΔSCF in PySCF: Ge 2p was, on average over 4 shifts, 0.04 eV (1%) too large. Each value is one atom's, in one small model, and atoms of one bonding differ by a few tenths of an eV in a glass. The core is frozen but for the hole."}], "members": [{"member": "25%: interstitial H, 8.1 Å into the Si₀.₇₅Ge₀.₂₅ from interface 1: Ge61, bonded to the added H, with bonds to two Si, one Ge and one H", "HSE06": 1.07}, {"member": "50%: interstitial H, 8.3 Å into the Si₀.₅Ge₀.₅ from interface 1: Ge47, 3.3 Å from the defect's centre, with bonds to two Ge and two Si", "HSE06": 0.4, "r²SCAN": 0.38, "PBEsol": 0.33}]}, {"quantity": "the change that the defect makes in an atom's Ge 2p binding energy, in eV, with the defect in charge −1", "methods_and_checks": [{"for": ["25%: interstitial H, 8.9 Å into the Si₀.₇₅Ge₀.₂₅ from interface 2: Ge61, 4.5 Å from the defect's centre, with bonds to three Si and one Ge"], "about": "XPS binding energies by ΔSCF in VASP 6.6.1, with plane waves to 420 eV and PAW potentials, in the screened hybrid HSE06, the meta-GGA r²SCAN and the GGA PBEsol, each self-consistent. A binding energy is the total energy with one core electron taken from one atom, less the ground state's, with the atoms held. The valence electrons relax about the hole. The hole is spherical and has no spin, and the other core electrons are frozen, so there are no multiplets, spin–orbit splittings, satellites or widths. The structures were relaxed beforehand in our DFT code's HSE06. The runs have the one k-point (¼, ¼, ¼). The electron leaves the cell, and the hole's periodic images are removed by this study's own solution of Komsa and Pasquarello's model, with the layers' calculated optical permittivities. That leaves a lone hole at its nearest interface, with the thick layer on each side going on for ever, and with any layer of under 8.5 Å between them as it is. No layer has free carriers. The defect has the lowest form that a search found near its site, from starts that were built by rule or proposed by learned potentials. It's named as it was built, and its bonds show what it became. Only a few of the added and near atoms have a hole. Most near ones were picked for a bond to an added atom or for the largest change of their potential in our DFT code, so they aren't typical. Each charge has the spin that a search for lower electronic states found in our DFT code, and keeps it with the hole. Of the charges that stayed at the defect, those given are up to three that HSE06 has lowest as the Fermi level crosses the gap of Si₀.₇₅Ge₀.₂₅, with the one at its top, and the neutral one of a bare O vacancy. None under −4 was tried, and those over +4 only for some impurities and added protons. The defect's own images are removed by that model too, with static permittivities, and its cell is lined up with the clean stack at the far atoms. Each binding energy is calculated as a difference from the same line in a gas. A shift uses no measured value. The valence edge of Si₀.₇₅Ge₀.₂₅ is its bulk's, at the layer's middle in the clean stack, in each functional's own bands, and a crystal's includes spin–orbit coupling. Its distance from this cell's last filled level is our DFT code's, with r²SCAN's for PBEsol. A measurement from the Fermi level is higher by that level's height over the edge. Against measurements, this study's HSE06 values (r²SCAN's at metals) were off on average by 0.32 eV (28.4%) in 55 shifts of atoms at interfaces or defects (with the right sign in 50 of the 51 of 0.3 eV or more), 0.33 eV (12.1%) in 16 shifts between layers (with the right sign in 16 of the 16 of 0.3 eV or more) and 0.42 eV (42% of a typical shift of 1 eV) in 38 lines counted from another element's or from a metal's Fermi level. Our marks are 25% with nine right signs in ten for each of the first two groups, and 0.5 eV for the third. By those, the first misses. Without GeO₂'s values, whose miss led us to change Ge's PAW file, the first group was 0.29 eV (26.6%) off, and the first misses. 49 more measured values have no calculated one. A measured peak's assignment to a bonding is itself often inferred, and some were measured on another shell, as Ga's and Ge's 3d. Of the shifts in the first two groups, Ge's 5 were 0.70 eV (39%) off, too small. As a test of the frozen core, HSE06's shifts between gas molecules were set against all-electron ΔSCF in PySCF: Ge 2p was, on average over 4 shifts, 0.04 eV (1%) too large. Each value is one atom's, in one small model, and atoms of one bonding differ by a few tenths of an eV in a glass. The core is frozen but for the hole."}, {"for": ["50%: interstitial H, 7.9 Å into the Si₀.₅Ge₀.₅ from interface 1: Ge47, 4.2 Å from the defect's centre, with bonds to two Ge and two Si", "50%: interstitial H, 7.9 Å into the Si₀.₅Ge₀.₅ from interface 1: Ge61, 2.7 Å from the defect's centre, with bonds to two Ge and two Si"], "about": "XPS binding energies by ΔSCF in VASP 6.6.1, with plane waves to 420 eV and PAW potentials, in the screened hybrid HSE06, the meta-GGA r²SCAN and the GGA PBEsol, each self-consistent. A binding energy is the total energy with one core electron taken from one atom, less the ground state's, with the atoms held. The valence electrons relax about the hole. The hole is spherical and has no spin, and the other core electrons are frozen, so there are no multiplets, spin–orbit splittings, satellites or widths. The structures were relaxed beforehand in our DFT code's HSE06. The runs have the one k-point (¼, ¼, ¼). The electron leaves the cell, and the hole's periodic images are removed by this study's own solution of Komsa and Pasquarello's model, with the layers' calculated optical permittivities. That leaves a lone hole at its nearest interface, with the thick layer on each side going on for ever, and with any layer of under 8.5 Å between them as it is. No layer has free carriers. The defect has the lowest form that a search found near its site, from starts that were built by rule or proposed by learned potentials. It's named as it was built, and its bonds show what it became. Only a few of the added and near atoms have a hole. Most near ones were picked for a bond to an added atom or for the largest change of their potential in our DFT code, so they aren't typical. Each charge has the spin that a search for lower electronic states found in our DFT code, and keeps it with the hole. Of the charges that stayed at the defect, those given are up to three that HSE06 has lowest as the Fermi level crosses the gap of Si₀.₅Ge₀.₅, with the one at its top, and the neutral one of a bare O vacancy. None under −4 was tried, and those over +4 only for some impurities and added protons. The defect's own images are removed by that model too, with static permittivities, and its cell is lined up with the clean stack at the far atoms. Each binding energy is calculated as a difference from the same line in a gas. A shift uses no measured value. The valence edge of Si₀.₅Ge₀.₅ is its bulk's, at the layer's middle in the clean stack, in each functional's own bands, and a crystal's includes spin–orbit coupling. Its distance from this cell's last filled level is our DFT code's, with r²SCAN's for PBEsol. A measurement from the Fermi level is higher by that level's height over the edge. Against measurements, this study's HSE06 values (r²SCAN's at metals) were off on average by 0.32 eV (28.4%) in 55 shifts of atoms at interfaces or defects (with the right sign in 50 of the 51 of 0.3 eV or more), 0.33 eV (12.1%) in 16 shifts between layers (with the right sign in 16 of the 16 of 0.3 eV or more) and 0.42 eV (42% of a typical shift of 1 eV) in 38 lines counted from another element's or from a metal's Fermi level. Our marks are 25% with nine right signs in ten for each of the first two groups, and 0.5 eV for the third. By those, the first misses. Without GeO₂'s values, whose miss led us to change Ge's PAW file, the first group was 0.29 eV (26.6%) off, and the first misses. 49 more measured values have no calculated one. A measured peak's assignment to a bonding is itself often inferred, and some were measured on another shell, as Ga's and Ge's 3d. Of the shifts in the first two groups, Ge's 5 were 0.70 eV (39%) off, too small. As a test of the frozen core, HSE06's shifts between gas molecules were set against all-electron ΔSCF in PySCF: Ge 2p was, on average over 4 shifts, 0.04 eV (1%) too large. Each value is one atom's, in one small model, and atoms of one bonding differ by a few tenths of an eV in a glass. The core is frozen but for the hole."}], "members": [{"member": "25%: interstitial H, 8.9 Å into the Si₀.₇₅Ge₀.₂₅ from interface 2: Ge61, 4.5 Å from the defect's centre, with bonds to three Si and one Ge", "HSE06": -0.28, "r²SCAN": -0.27, "PBEsol": -0.23}, {"member": "50%: interstitial H, 7.9 Å into the Si₀.₅Ge₀.₅ from interface 1: Ge47, 4.2 Å from the defect's centre, with bonds to two Ge and two Si", "HSE06": -0.73, "r²SCAN": -0.71, "PBEsol": -0.63}, {"member": "50%: interstitial H, 7.9 Å into the Si₀.₅Ge₀.₅ from interface 1: Ge61, 2.7 Å from the defect's centre, with bonds to two Ge and two Si", "HSE06": -0.49, "r²SCAN": -0.47, "PBEsol": -0.4}], "agreement": {"margin": 0.1, "all methods": {"on_each_member's_sign": {"agree": 3, "disagree": 0}, "on_each_pair's_order": {"agree": 3, "disagree": 0}}, "r²SCAN against HSE06": {"on_each_member's_sign": {"agree": 3, "disagree": 0}, "on_each_pair's_order": {"agree": 3, "disagree": 0}, "mean_difference": 0.0167, "mean_absolute_difference_as_percent_of_the_mean_size": 3.3, "mean_absolute_difference_in_changes_between_members_as_percent_of_their_mean_size": 2.2}, "PBEsol against HSE06": {"on_each_member's_sign": {"agree": 3, "disagree": 0}, "on_each_pair's_order": {"agree": 3, "disagree": 0}, "mean_difference": 0.08, "mean_absolute_difference_as_percent_of_the_mean_size": 16.0, "mean_absolute_difference_in_changes_between_members_as_percent_of_their_mean_size": 11.1}}}]}